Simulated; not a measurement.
{"formula": "TlCrIrO6", "space_group": "P312", "property": "relaxed structure and formation energy", "method": {"name": "r²SCAN", "program": "dft", "known_error": "On oxides and halides in our tests, it missed measured formation enthalpies by 0.07 eV per atom and volumes by 1% on average. Its competing phases and elements may have used any of our builds. Put on one zero, their energies agreed within 0.13 meV per atom in nine of ten, but about one magnetic run in fifty ended in another state."}, "notes": ["A learned potential took the relaxation's first steps, and DFT finished it. No distortion of lower symmetry was looked for, except any that an order of spins or orbitals brings, so the crystal may be unstable against one.", "The values with spin–orbit coupling rest on a further run, with no atom moved and the spins started along c. All the others leave it out.", "The hull is built from a list of measured and predicted phases of these elements, in the same method. Most of those were relaxed by a learned potential and then loosely by DFT, which in a few left the potential's cell as it was.", "In our tests the cohesive energies of 22 transition metals missed by 0.4 eV per atom on average, and a compound carries its elements' errors in proportion.", "Without spin–orbit coupling, which lowers free atoms of Tl, Pb, Bi and Po, the cohesive energy is too high.", "Our list of phases has no other structure of this formula, so none was compared.", "Without a U, r²SCAN can turn an insulating oxide or halide with moments into a metal.", "The magnetic orders were compared without spin–orbit coupling, which is strong on Ir, and can change which is lowest.", "r²SCAN can give a metal moments that are too large, or that the real one lacks, and can choose the wrong order."], "caution": "Some of these results are doubtful; see the notes after them.", "values": {"formation_energy_eV_per_atom": -1.221, "energy_above_hull_meV_per_atom": 104, "cohesive_energy_eV_per_atom": 4.53, "band_gap_eV": 0.0, "states_at_fermi_level_per_eV_per_atom": 0.26, "unenhanced_sommerfeld_coefficient_mJ_per_K2_per_mol_of_atoms": 0.62, "density_g_per_cm3": 8.5, "volume_Å3_per_atom": 11.81, "magnetic_order": "ferrimagnetic", "kind_of_order_is_decided_in_this_method": true, "net_moment_μB_per_formula_unit": 0.0, "formation_energy_with_spin_orbit_eV_per_atom": -1.219, "band_gap_with_spin_orbit_eV": 0.0, "states_at_fermi_level_with_spin_orbit_per_eV_per_atom": 0.29, "dimensions_of_bonding": 3, "is_polar": false, "nearest_neighbours_Å": {"Cr–O": 1.92, "Ir–O": 1.94, "Tl–O": 2.29}, "neighbours": {"Tl": "6 O at 2.29 Å [TlO₆ octahedron]", "Cr": "6 O at 1.92 Å [CrO₆ octahedron, angles 81 to 94°]", "Ir": "6 O at 1.94 Å [IrO₆ octahedron, angles 80 to 94°]", "O": "1 Cr at 1.92 Å, 1 Ir at 1.94 Å (Cr–O–Ir 99°) and 1 Tl at 2.29 Å"}, "shortest_distances_of_other_pairs_Å": {"Cr–Ir": 2.94, "Tl–Cr": 3.77, "Tl–Ir": 3.77}, "lowest_mixture_of_other_formulas": [{"formula": "TlCrO4", "space_group": "Pnma", "share_of_atoms": 0.667, "formation_energy_eV_per_atom": -1.513, "structure_is_from": "the Materials Project"}, {"formula": "IrO2", "space_group": "P4_2/mnm", "share_of_atoms": 0.333, "formation_energy_eV_per_atom": -0.949, "structure_is_from": "the Materials Project"}], "energy_above_that_mixture_meV_per_atom": 104}, "structure": {"cell": {"a": 5.09, "c": 4.739}, "sites": [["Tl", "1a", 0, 0, 0], ["Cr", "1d", "1/3", "2/3", 0.5], ["Ir", "1f", "2/3", "1/3", 0.5], ["O", "6l", 0.3657, -0.0035, 0.7219]], "relaxed_in": "r²SCAN", "before_relaxation": {"source": "a calculated one from the Alexandria database", "space_group": "P312", "cell": {"a": 5.215, "c": 4.786}, "sites": [["Tl", "1a", 0, 0, 0], ["Cr", "1d", "1/3", "2/3", 0.5], ["Ir", "1f", "2/3", "1/3", 0.5], ["O", "6l", 0.3731, 0.0058, 0.7236]]}}, "notes_on_the_results": {"notes": ["The states at the Fermi level are averaged over about 0.1 eV. Its bands overlap so little that this average may be what gives it most of them, so they and the Sommerfeld coefficient are only rough.", "Through its 6 O, Tl shares corners with 6 Cr and 6 Ir. Through its 6 O, Cr shares edges with 3 Ir, and corners with 6 Tl. Through its 6 O, Ir shares edges with 3 Cr, and corners with 6 Tl.", "The formation energy is relative to hcp Tl, antiferromagnetic bcc Cr, fcc Ir and O₂ molecules.", "It has no gap, as the valence and conduction bands overlap, by at least 0.19 eV.", "With spin–orbit coupling it has no gap, as the valence and conduction bands, of both spins together, overlap by at least 0.17 eV. Without it there is none, as they overlap by at least 0.19 eV. The two overlaps come from different k-points, so a change in them needn't all be the coupling's."]}, "run_times": {"relaxation_and_ground_state": ["The learned potential PET-OMat, first guess at the structure, which DFT may not use (9 atoms): 8 s on 4 vCPUs (Intel Xeon).", "r²SCAN single point, 13 runs: from 8 s (9 atoms, 6×6×6 k-mesh, light settings) to 26 s (9 atoms, 150 k-points, spin-polarised, light settings) on 4 vCPUs (Intel Xeon), summing to 3.6 min.", "r²SCAN single point, 7 runs (spin-polarised): from 10 s (18 atoms, 108 k-points, light settings) to 60 s (18 atoms, 600 k-points) on 16 vCPUs (Intel Xeon), summing to 2.3 min.", "r²SCAN relaxation, 7 runs: from 14 s (9 atoms, 8×8×8 k-mesh, 7 steps) to 73 s (9 atoms, 1,100 k-points, spin-polarised, 6 steps) on 16 vCPUs (Intel Xeon), summing to 4.0 min.", "r²SCAN single point, 3 runs (9 atoms, spin-polarised, light settings): from 25 s (6×6×6 k-mesh) to 49 s (150 k-points) on 4 vCPUs (Intel Xeon), summing to 1.7 min.", "r²SCAN single point, 3 runs (spin-polarised): from 47 s (9 atoms, 1,100 k-points) to 1.9 min (18 atoms, 600 k-points) on 16 vCPUs (Intel Xeon), summing to 4.3 min.", "r²SCAN relaxation (18 atoms, 256 k-points, spin-polarised, 6 steps): 3.3 min on 16 vCPUs (Intel Xeon).", "r²SCAN single point with band energies, 6 runs (9 atoms, 1,100 k-points, spin-polarised): from 11 s (bands at 49 k-points) to 72 s (bands at 861 k-points) on 16 vCPUs (Intel Xeon), summing to 2.8 min.", "r²SCAN single point with density of states (9 atoms, 6×6×6 k-mesh, 12×12×12 k-mesh for the density of states, spin-polarised): 14 s on 16 vCPUs (Intel Xeon).", "r²SCAN+SOC single point with density of states (9 atoms, 6×6×6 k-mesh, 12×12×12 k-mesh for the density of states): 54 s on 16 vCPUs (Intel Xeon).", "r²SCAN+SOC single point with band energies (9 atoms, 6×6×6 k-mesh, bands at 19 k-points): 22 s on 16 vCPUs (Intel Xeon).", "Together these used 5.2 vCPU-hours."]}}